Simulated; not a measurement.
{"series": "Pairs of H in oxygen vacancies in amorphous In–Ga–Zn oxide (In:Ga:Zn = 1:1:2)", "what_changes": "the site, named by the metals about the O that was taken out", "about": "These values are gathered from the members' own records, and the series may have further members that aren't given here. A pair of members is compared in the methods that have both. The methods disagree on it if two put it in opposite orders, each by more than any stated margin, and it's otherwise too close to tell if one is within that margin. Signs are counted likewise. A percentage is null where the mean size is within the margin. Agreement between methods doesn't show that they're right.", "quantities": [{"quantity": "the level (+2/0) from the conduction edge, in eV", "methods_and_checks": ["Plane-wave PAW DFT, in periodic amorphous cells of about 72 metal atoms that a learned potential quenched and r²SCAN relaxed. r²SCAN found the structures, and the hybrids are single points there. DD-PBE0 has 1/ε∞ of exact exchange, and HISS is a double range-separated hybrid. \"HSE06, relaxed\" is no single point, but has each structure converged again in HSE06. At each charge DFT relaxed starting structures about the site, and for a full shell that stayed there a learned potential proposed more. The lowest form at the site was taken, which needn't be the lowest in the cell. Where hops were searched, it then settled, step by step, into any lower minimum that it reaches with its electrons kept, either over less than 0.2 eV or, if that minimum is no hop away, by a way no higher than its lowest hop. Values are for the settled form unless they say otherwise. At charge 0 only forms with both H on metals were searched, and others may lie lower. At +2, which was searched less widely, the pair is H₂, or one H on metal with a hydroxyl near it. A formation energy has the Fermi level at the conduction edge, counts O from ½O₂ and H from ½H₂ at rest, and has Kumagai and Oba's correction for a charge's images. A level (q/q′) is the Fermi level at which those charges tie. Levels are counted from the same method's conduction edge in the perfect cell, with its atoms at rest, so a negative one is in the gap and a positive one in the band. A site that has no such form, as one that traps nothing, has no value. From each method's conduction edge, 29 levels lay on average 0.57 eV higher in r²SCAN than in the RPA with G₀W₀'s edge, and 0.40 higher in HSE06 (19 and 14% of G₀W₀'s gap). DD-PBE0's and HISS's differed from the RPA's by 2 and 5% of it (root mean squares), though their gaps are 17% wider. In a larger sample r²SCAN's offset from the RPA was about 60% greater in Ga₂O₃ than in In-rich films, and HSE06's 35% (from seven and eight levels), so both probably understate a fall in levels with Ga. Shallow forms may ionise in a larger cell, and are commonest in films with little Ga. We found no measured thermodynamic level or formation energy of this defect in an amorphous film, so those and their trends with composition are unchecked. HSE06's gap of amorphous InGaZnO₄ is 21% under measured ones, and DD-PBE0's and HISS's are 8 to 9% over."], "members": [{"member": "cell 1, site 73 (In2Zn2)", "r²SCAN": 0.52, "HSE06": 0.27, "DD-PBE0": -0.16, "HISS": -0.15, "HSE06, relaxed": 0.24}, {"member": "cell 2, site 126 (In3Zn)", "r²SCAN": 0.26, "HSE06": -0.03, "DD-PBE0": -0.48, "HISS": -0.56, "HSE06, relaxed": -0.05}, {"member": "cell 3, site 109 (In2Zn2)", "r²SCAN": 0.91, "HSE06": 0.73, "DD-PBE0": 0.32, "HSE06, relaxed": 0.69}, {"member": "cell 4, site 136 (InGaZn2)", "r²SCAN": 0.56, "DD-PBE0": -0.03, "HISS": 0.04}, {"member": "cell 5, site 81 (InGaZn2)", "r²SCAN": 0.45, "HSE06": 0.23, "DD-PBE0": -0.2, "HISS": -0.17, "HSE06, relaxed": 0.21}, {"member": "cell 6, site 116 (InZn3)", "r²SCAN": 0.5, "HSE06": 0.32, "DD-PBE0": -0.09, "HISS": -0.01, "HSE06, relaxed": 0.29}, {"member": "cell 7, site 108 (GaZn2)", "note": "Its defect led to a lower form of the cell.", "r²SCAN": 0.68, "HSE06": 0.5, "DD-PBE0": 0.09, "HISS": 0.2, "HSE06, relaxed": 0.47}, {"member": "cell 8, site 133 (In2Zn2)", "r²SCAN": 0.71, "HSE06": 0.49, "DD-PBE0": 0.06, "HISS": 0.06, "HSE06, relaxed": 0.46}]}, {"quantity": "the level (+2/0) from the conduction edge once each charge has made the most downhill of its lowest few hops, if any, in eV"}, {"quantity": "the formation energy at charge +2, in eV"}, {"quantity": "the formation energy at charge 0, in eV"}, {"quantity": "the energy of filling the same site's vacancy from H₂, from charge 0 to 0, for each H and with electrons at the conduction edge, in eV"}, {"quantity": "the energy of filling the same site's vacancy from H₂, from charge +2 to 0, for each H and with electrons at the conduction edge, in eV"}, {"quantity": "the barrier of the lowest hop found at charge 0 (H moves among the metals), in eV"}, {"quantity": "the barrier of the lowest hop found at charge 0 (from two H on metals to H₂), in eV"}, {"quantity": "the barrier of the lowest hop found at charge 0 (from two H on metals to one H on metal and a hydroxyl), in eV"}]}